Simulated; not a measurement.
{"material": "amorphous Mg₀.₇Hf₀.₃O₁.₃ on 4H-SiC", "family": "amorphous insulators on GaN and silicon carbide", "design": {"channel": "4H-SiC", "host": "Mg", "guest": "Hf", "share": 0.3, "nitrogen": 0}, "what": "one periodic stack of partly crystallised Mg₀.₇Hf₀.₃O₁.₃ and 4H-SiC(0001), with two interfaces", "formula": "Hf14Mg33C120H24O73Si120", "method": "Quenched from the melt with the learned potential PET-MAD, and partly relaxed in r²SCAN with the channel's inner planes held. The barriers use this stack's line-up, HSE06 edges for the channel, and dielectric-dependent PBE0 edges for the vibrating glass. The channel is two mirrored halves, whose backs are capped with hydrogen and face each other across a gap.", "check_against_measurements": {"summary": "Barriers for holes were compared with 18 photoemission values from three groups, mostly of simple oxides on GaN. A change of insulator within one group's values was 0.63 eV off, against 1.03 eV for predicting no change, but among the metal oxides alone it was hardly better than predicting no change. Barriers for electrons failed the same check (1.6 eV off, no better than no change), and oxynitrides, the interface's own dipole and the other properties are unchecked.", "properties": {"barrier for holes": {"bar": "missed, with an error in a change of 0.63 eV, where 0.5 was allowed and predicting no change gives 1.03", "least_change_taken_as_resolved": "0.65 eV"}}, "failed": {"barrier for electrons": "an error in a change of 1.63 eV, against a bar of 0.50 and 1.60 for predicting no change"}}, "known_limit": "Against 12 measured cases on GaN and SiC, ten of this method's conduction edges were within about 0.8 eV, as often high as low. MgO's was about 3 eV too low, and that of an oxide of Al and Ti 1.5 eV too high. So a change in the barrier for electrons between insulators was no better than predicting none.", "caveats": ["By our own rule, a cell is partly crystallised if its cations' strongest Bragg peak is over half a perfect crystal's. Glassy ones have 0.15 to 0.4 of it, and some lie between.", "The hybrid's gaps of these glasses can miss those of real films by about 2 eV either way. Silica's is 9.9 eV against a measured 8.9 (Afanas'ev and Stesmans, 2000), and MgO's barriers on GaN are 2.3 eV for holes and 0.1 for electrons, against a measured 1.2 and 2.8 (Supardan and colleagues, 2019)."], "why_null": "On GaN, this method put the conduction edge about 3 eV too low for MgO, and 1.5 eV too high for an oxide of Al and Ti, so it gives no barrier for electrons for insulators like those.", "quench_ps": 13.8, "partly_crystallised": true, "strongest_bragg_peak_of_the_cations": 0.617, "barriers_ev": {"electrons": null, "holes": 2.869}, "r2scan_gap_at_one_k_point_ev": 1.841, "largest_force_left_ev_angstrom": 0.075, "structure_from_learned_potential": {"lattice_angstrom": [[9.228, 5.328, 0.0], [-9.228, 5.328, 0.0], [0.0, 0.0, 45.835]], "sites_fractional": [["Si", 0.9994, 0.5008, 0.5992], ["Si", 0.1652, 0.8326, 0.5973], ["Si", 0.9976, 0.0005, 0.5974], ["Si", 0.1658, 0.3339, 0.5983], ["Si", 0.3346, 0.6655, 0.5991], ["Si", 0.3324, 0.1644, 0.5967], ["Si", 0.4994, 0.5014, 0.5993], ["Si", 0.6641, 0.8327, 0.5985], ["Si", 0.4991, 0.0004, 0.5976], ["Si", 0.6661, 0.3334, 0.5986], ["Si", 0.8305, 0.6661, 0.5986], ["Si", 0.8356, 0.1676, 0.5993], ["C", 0.1673, 0.6663, 0.5849], ["C", 0.3321, 0.9988, 0.5835], ["C", 0.1656, 0.1658, 0.5841], ["C", 0.334, 0.4999, 0.5847], ["C", 0.4994, 0.8337, 0.5845], ["C", 0.4999, 0.3342, 0.585], ["C", 0.6651, 0.6662, 0.5848], ["C", 0.8312, 0.9994, 0.5846], ["C", 0.6674, 0.1676, 0.585], ["C", 0.8315, 0.5003, 0.5849], ["C", 0.9975, 0.8324, 0.5845], ["C", 0.9999, 0.3346, 0.5846], ["Si", 0.1668, 0.6662, 0.5434], ["Si", 0.333, 0.9996, 0.5426], ["Si", 0.1663, 0.1665, 0.5429], ["Si", 0.3335, 0.5001, 0.5433], ["Si", 0.4999, 0.8333, 0.5432], ["Si", 0.5002, 0.3339, 0.5432], ["Si", 0.6662, 0.6664, 0.5433], ["Si", 0.8327, 0.0, 0.5432], ["Si", 0.6671, 0.1671, 0.5434], ["Si", 0.8329, 0.4999, 0.5434], ["Si", 0.9993, 0.8329, 0.543], ["Si", 1.0, 0.3338, 0.5434], ["C", 0.1667, 0.5, 0.5293], ["C", 0.3333, 0.8333, 0.5293], ["C", 0.1667, 1.0, 0.5293], ["C", 0.3333, 0.3333, 0.5293], ["C", 0.5, 0.6667, 0.5293], ["C", 0.5, 0.1667, 0.5293], ["C", 0.6667, 0.5, 0.5293], ["C", 0.8333, 0.8333, 0.5293], ["C", 0.6667, 1.0, 0.5293], ["C", 0.8333, 0.3333, 0.5293], ["C", 0.0, 0.6667, 0.5293], ["C", 0.0, 0.1667, 0.5293], ["Si", 0.1667, 0.5, 0.488], ["Si", 0.3333, 0.8333, 0.488], ["Si", 0.1667, 1.0, 0.488], ["Si", 0.3333, 0.3333, 0.488], ["Si", 0.5, 0.6667, 0.488], ["Si", 0.5, 0.1667, 0.488], ["Si", 0.6667, 0.5, 0.488], ["Si", 0.8333, 0.8333, 0.488], ["Si", 0.6667, 1.0, 0.488], ["Si", 0.8333, 0.3333, 0.488], ["Si", 0.0, 0.6667, 0.488], ["Si", 0.0, 0.1667, 0.488], ["C", 0.1667, 0.6667, 0.4743], ["C", 0.3333, 0.0, 0.4743], ["C", 0.1667, 0.1667, 0.4743], ["C", 0.3333, 0.5, 0.4743], ["C", 0.5, 0.8333, 0.4743], ["C", 0.5, 0.3333, 0.4743], ["C", 0.6667, 0.6667, 0.4743], ["C", 0.8333, 0.0, 0.4743], ["C", 0.6667, 0.1667, 0.4743], ["C", 0.8333, 0.5, 0.4743], ["C", 0.0, 0.8333, 0.4743], ["C", 0.0, 0.3333, 0.4743], ["Si", 0.1667, 0.6667, 0.4331], ["Si", 0.3333, 0.0, 0.4331], ["Si", 0.1667, 0.1667, 0.4331], ["Si", 0.3333, 0.5, 0.4331], ["Si", 0.5, 0.8333, 0.4331], ["Si", 0.5, 0.3333, 0.4331], ["Si", 0.6667, 0.6667, 0.4331], ["Si", 0.8333, 0.0, 0.4331], ["Si", 0.6667, 0.1667, 0.4331], ["Si", 0.8333, 0.5, 0.4331], ["Si", 0.0, 0.8333, 0.4331], ["Si", 0.0, 0.3333, 0.4331], ["C", 1.0, 0.5, 0.4195], ["C", 0.1667, 0.8333, 0.4195], ["C", 0.0, 0.0, 0.4195], ["C", 0.1667, 0.3333, 0.4195], ["C", 0.3333, 0.6667, 0.4195], ["C", 0.3333, 0.1667, 0.4195], ["C", 0.5, 0.5, 0.4195], ["C", 0.6667, 0.8333, 0.4195], ["C", 0.5, 1.0, 0.4195], ["C", 0.6667, 0.3333, 0.4195], ["C", 0.8333, 0.6667, 0.4195], ["C", 0.8333, 0.1667, 0.4195], ["Si", 1.0, 0.5, 0.3782], ["Si", 0.1667, 0.8333, 0.3782], ["Si", 0.0, 0.0, 0.3782], ["Si", 0.1667, 0.3333, 0.3782], ["Si", 0.3333, 0.6667, 0.3782], ["Si", 0.3333, 0.1667, 0.3782], ["Si", 0.5, 0.5, 0.3782], ["Si", 0.6667, 0.8333, 0.3782], ["Si", 0.5, 1.0, 0.3782], ["Si", 0.6667, 0.3333, 0.3782], ["Si", 0.8333, 0.6667, 0.3782], ["Si", 0.8333, 0.1667, 0.3782], ["C", 0.1667, 0.6667, 0.3644], ["C", 0.3333, 0.0, 0.3644], ["C", 0.1667, 0.1667, 0.3644], ["C", 0.3333, 0.5, 0.3644], ["C", 0.5, 0.8333, 0.3644], ["C", 0.5, 0.3333, 0.3644], ["C", 0.6667, 0.6667, 0.3644], ["C", 0.8333, 0.0, 0.3644], ["C", 0.6667, 0.1667, 0.3644], ["C", 0.8333, 0.5, 0.3644], ["C", 0.0, 0.8333, 0.3644], ["C", 0.0, 0.3333, 0.3644], ["H", 0.1667, 0.6667, 0.341], ["H", 0.3333, 0.0, 0.341], ["H", 0.1667, 0.1667, 0.341], ["H", 0.3333, 0.5, 0.341], ["H", 0.5, 0.8333, 0.341], ["H", 0.5, 0.3333, 0.341], ["H", 0.6667, 0.6667, 0.341], ["H", 0.8333, 0.0, 0.341], ["H", 0.6667, 0.1667, 0.341], ["H", 0.8333, 0.5, 0.341], ["H", 0.0, 0.8333, 0.341], ["H", 0.0, 0.3333, 0.341], ["Si", 0.9999, 0.5022, 0.9982], ["Si", 0.1686, 0.8352, 0.0008], ["Si", 0.0024, 0.0036, 1.0], ["Si", 0.1672, 0.334, 0.9993], ["Si", 0.333, 0.667, 0.0008], ["Si", 0.3326, 0.17, 0.0001], ["Si", 0.5043, 0.5034, 0.9989], ["Si", 0.6682, 0.8346, 0.0006], ["Si", 0.501, 0.003, 0.0019], ["Si", 0.6661, 0.3355, 0.9996], ["Si", 0.8326, 0.6683, 0.0003], ["Si", 0.833, 0.1687, 0.0001], ["C", 0.1672, 0.6674, 0.0138], ["C", 0.3344, 0.0036, 0.014], ["C", 0.1672, 0.1688, 0.0141], ["C", 0.3354, 0.5007, 0.013], ["C", 0.5011, 0.8349, 0.0139], ["C", 0.5003, 0.3361, 0.0132], ["C", 0.6668, 0.6684, 0.0138], ["C", 0.8339, 0.0015, 0.0136], ["C", 0.6675, 0.1698, 0.014], ["C", 0.8326, 0.5012, 0.0133], ["C", 0.0003, 0.835, 0.0135], ["C", 0.0007, 0.3352, 0.0127], ["Si", 0.1664, 0.6663, 0.0548], ["Si", 0.3333, 0.0007, 0.0552], ["Si", 0.1667, 0.1671, 0.055], ["Si", 0.3336, 0.4997, 0.0546], ["Si", 0.5001, 0.8334, 0.0552], ["Si", 0.5001, 0.3341, 0.0547], ["Si", 0.6665, 0.6666, 0.055], ["Si", 0.8336, 0.0004, 0.0549], ["Si", 0.6671, 0.1677, 0.0551], ["Si", 0.8333, 0.5001, 0.0546], ["Si", 0.9999, 0.8335, 0.0548], ["Si", 0.0003, 0.3339, 0.0544], ["C", 0.1667, 0.5, 0.0685], ["C", 0.3333, 0.8333, 0.0685], ["C", 0.1667, 1.0, 0.0685], ["C", 0.3333, 0.3333, 0.0685], ["C", 0.5, 0.6667, 0.0685], ["C", 0.5, 0.1667, 0.0685], ["C", 0.6667, 0.5, 0.0685], ["C", 0.8333, 0.8333, 0.0685], ["C", 0.6667, 1.0, 0.0685], ["C", 0.8333, 0.3333, 0.0685], ["C", 0.0, 0.6667, 0.0685], ["C", 0.0, 0.1667, 0.0685], ["Si", 0.1667, 0.5, 0.1099], ["Si", 0.3333, 0.8333, 0.1099], ["Si", 0.1667, 1.0, 0.1099], ["Si", 0.3333, 0.3333, 0.1099], ["Si", 0.5, 0.6667, 0.1099], ["Si", 0.5, 0.1667, 0.1099], ["Si", 0.6667, 0.5, 0.1099], ["Si", 0.8333, 0.8333, 0.1099], ["Si", 0.6667, 1.0, 0.1099], ["Si", 0.8333, 0.3333, 0.1099], ["Si", 0.0, 0.6667, 0.1099], ["Si", 0.0, 0.1667, 0.1099], ["C", 0.1667, 0.6667, 0.1236], ["C", 0.3333, 0.0, 0.1236], ["C", 0.1667, 0.1667, 0.1236], ["C", 0.3333, 0.5, 0.1236], ["C", 0.5, 0.8333, 0.1236], ["C", 0.5, 0.3333, 0.1236], ["C", 0.6667, 0.6667, 0.1236], ["C", 0.8333, 0.0, 0.1236], ["C", 0.6667, 0.1667, 0.1236], ["C", 0.8333, 0.5, 0.1236], ["C", 0.0, 0.8333, 0.1236], ["C", 0.0, 0.3333, 0.1236], ["Si", 0.1667, 0.6667, 0.1648], ["Si", 0.3333, 0.0, 0.1648], ["Si", 0.1667, 0.1667, 0.1648], ["Si", 0.3333, 0.5, 0.1648], ["Si", 0.5, 0.8333, 0.1648], ["Si", 0.5, 0.3333, 0.1648], ["Si", 0.6667, 0.6667, 0.1648], ["Si", 0.8333, 0.0, 0.1648], ["Si", 0.6667, 0.1667, 0.1648], ["Si", 0.8333, 0.5, 0.1648], ["Si", 0.0, 0.8333, 0.1648], ["Si", 0.0, 0.3333, 0.1648], ["C", 1.0, 0.5, 0.1784], ["C", 0.1667, 0.8333, 0.1784], ["C", 0.0, 0.0, 0.1784], ["C", 0.1667, 0.3333, 0.1784], ["C", 0.3333, 0.6667, 0.1784], ["C", 0.3333, 0.1667, 0.1784], ["C", 0.5, 0.5, 0.1784], ["C", 0.6667, 0.8333, 0.1784], ["C", 0.5, 1.0, 0.1784], ["C", 0.6667, 0.3333, 0.1784], ["C", 0.8333, 0.6667, 0.1784], ["C", 0.8333, 0.1667, 0.1784], ["Si", 1.0, 0.5, 0.2197], ["Si", 0.1667, 0.8333, 0.2197], ["Si", 0.0, 0.0, 0.2197], ["Si", 0.1667, 0.3333, 0.2197], ["Si", 0.3333, 0.6667, 0.2197], ["Si", 0.3333, 0.1667, 0.2197], ["Si", 0.5, 0.5, 0.2197], ["Si", 0.6667, 0.8333, 0.2197], ["Si", 0.5, 1.0, 0.2197], ["Si", 0.6667, 0.3333, 0.2197], ["Si", 0.8333, 0.6667, 0.2197], ["Si", 0.8333, 0.1667, 0.2197], ["C", 0.1667, 0.6667, 0.2335], ["C", 0.3333, 0.0, 0.2335], ["C", 0.1667, 0.1667, 0.2335], ["C", 0.3333, 0.5, 0.2335], ["C", 0.5, 0.8333, 0.2335], ["C", 0.5, 0.3333, 0.2335], ["C", 0.6667, 0.6667, 0.2335], ["C", 0.8333, 0.0, 0.2335], ["C", 0.6667, 0.1667, 0.2335], ["C", 0.8333, 0.5, 0.2335], ["C", 0.0, 0.8333, 0.2335], ["C", 0.0, 0.3333, 0.2335], ["H", 0.1667, 0.6667, 0.2568], ["H", 0.3333, 0.0, 0.2568], ["H", 0.1667, 0.1667, 0.2568], ["H", 0.3333, 0.5, 0.2568], ["H", 0.5, 0.8333, 0.2568], ["H", 0.5, 0.3333, 0.2568], ["H", 0.6667, 0.6667, 0.2568], ["H", 0.8333, 0.0, 0.2568], ["H", 0.6667, 0.1667, 0.2568], ["H", 0.8333, 0.5, 0.2568], ["H", 0.0, 0.8333, 0.2568], ["H", 0.0, 0.3333, 0.2568], ["Hf", 0.5711, 0.9425, 0.8315], ["Mg", 0.7966, 0.3079, 0.7572], ["O", 0.9024, 0.9491, 0.8523], ["O", 0.1628, 0.8755, 0.7376], ["O", 0.499, 0.5019, 0.6359], ["O", 0.0056, 0.0182, 0.9645], ["O", 0.4906, 0.1502, 0.9183], ["O", 0.4871, 0.0029, 0.6333], ["O", 0.3462, 0.6685, 0.9648], ["O", 0.5988, 0.8198, 0.739], ["O", 0.6545, 0.3255, 0.9636], ["Mg", 0.3243, 0.9997, 0.9438], ["O", 0.7153, 0.9405, 0.8014], ["Mg", 0.8078, 0.0055, 0.8846], ["O", 0.6654, 0.1714, 0.686], ["O", 0.6686, 0.8335, 0.964], ["Mg", 0.7273, 0.7614, 0.8294], ["O", 0.8474, 0.1738, 0.6346], ["O", 0.4816, 0.3217, 0.6819], ["O", 0.9859, 0.1256, 0.9098], ["O", 0.404, 0.2612, 0.7861], ["O", 0.9102, 0.8719, 0.7477], ["Hf", 0.3115, 0.8527, 0.7145], ["O", 0.477, 0.8444, 0.6888], ["O", 0.3278, 0.3417, 0.9164], ["Mg", 0.566, 0.9474, 0.7666], ["O", 0.4875, 0.6727, 0.9151], ["Hf", 0.7049, 0.666, 0.9292], ["Mg", 0.3333, 0.0763, 0.7617], ["O", 0.67, 0.0067, 0.9172], ["Mg", 0.8627, 0.0097, 0.7677], ["Mg", 0.8374, 0.3281, 0.6568], ["Mg", 0.4258, 0.7472, 0.8809], ["O", 0.8279, 0.6699, 0.6353], ["O", 0.4719, 0.0171, 0.7383], ["Mg", 0.2142, 0.2562, 0.7763], ["O", 0.7604, 0.1104, 0.7491], ["O", 0.0282, 0.1237, 0.7971], ["Hf", 0.6634, 0.0084, 0.7075], ["Mg", 0.0022, 0.8905, 0.889], ["O", 0.3605, 0.498, 0.7023], ["O", 0.4988, 0.0001, 0.9655], ["O", 0.2772, 0.4656, 0.7701], ["O", 0.8029, 0.8509, 0.9099], ["O", 0.1711, 0.9362, 0.8549], ["O", 0.8236, 0.9876, 0.691], ["Hf", 0.0266, 0.7986, 0.7722], ["O", 0.3236, 0.9925, 0.6814], ["O", 0.9931, 0.9991, 0.6337], ["O", 0.348, 0.6725, 0.6347], ["O", 0.7909, 0.4608, 0.8525], ["Mg", 0.7145, 0.2597, 0.8642], ["O", 0.1702, 0.3282, 0.6335], ["Hf", 0.3527, 0.0219, 0.8814], ["O", 0.1637, 0.8353, 0.6333], ["Mg", 0.728, 0.7382, 0.7271], ["Mg", 0.0009, 0.6768, 0.6575], ["O", 0.3351, 0.1607, 0.633], ["O", 0.2866, 0.6911, 0.7423], ["Mg", 0.6651, 0.5002, 0.6643], ["Mg", 0.0098, 0.682, 0.9459], ["O", 0.6721, 0.676, 0.6857], ["O", 0.7492, 0.1094, 0.851], ["O", 0.93, 0.6979, 0.9094], ["Mg", 0.489, 0.6638, 0.6625], ["O", 0.3838, 0.8744, 0.8555], ["Mg", 0.3439, 0.5004, 0.9413], ["O", 0.1731, 0.8396, 0.9653], ["O", 0.1682, 0.6919, 0.6856], ["O", 0.8002, 0.321, 0.9032], ["O", 0.7439, 0.4145, 0.7854], ["O", 0.1673, 0.1629, 0.6814], ["O", 0.9979, 0.5131, 0.9635], ["O", 0.4406, 0.9271, 0.799], ["O", 0.998, 0.8494, 0.6817], ["O", 0.5786, 0.7862, 0.8526], ["Mg", 0.8357, 0.512, 0.8931], ["O", 0.6625, 0.3301, 0.6355], ["Hf", 0.4961, 0.8364, 0.939], ["Mg", 0.318, 0.2921, 0.7088], ["O", 0.8187, 0.1601, 0.9644], ["Hf", 0.5, 0.1602, 0.6631], ["Hf", 0.1582, 0.1718, 0.9324], ["O", 0.1785, 0.3343, 0.9636], ["Mg", 0.8877, 0.0904, 0.8262], ["O", 0.6627, 0.8223, 0.6345], ["Hf", 0.4151, 0.6012, 0.7389], ["Mg", 0.8401, 0.0058, 0.9419], ["Mg", 0.1509, 0.5588, 0.7715], ["Hf", 0.5765, 0.4477, 0.787], ["O", 0.5043, 0.1987, 0.8602], ["O", 0.9825, 0.3255, 0.6861], ["O", 0.5857, 0.5674, 0.7525], ["Mg", 0.5806, 0.4196, 0.8607], ["O", 0.5183, 0.5101, 0.9623], ["Mg", 0.057, 0.971, 0.825], ["O", 0.889, 0.7541, 0.8073], ["Mg", 0.2512, 0.8566, 0.8205], ["Mg", 0.0809, 0.9968, 0.7149], ["Mg", 0.8781, 0.5589, 0.8166], ["Hf", 0.0201, 0.5014, 0.7035], ["Mg", 0.328, 0.3242, 0.6532], ["O", 0.5972, 0.5387, 0.8256], ["O", 0.638, 0.4899, 0.9038], ["Mg", 0.3278, 0.8234, 0.6535], ["O", 0.3631, 0.86, 0.9111], ["O", 0.8294, 0.6721, 0.9643], ["Mg", 0.0155, 0.1952, 0.661], ["O", 0.1799, 0.9591, 0.7934], ["O", 0.9879, 0.5057, 0.6344], ["O", 0.3284, 0.1693, 0.9641], ["O", 0.2238, 0.1599, 0.7408], ["O", 0.1982, 0.0186, 0.9113], ["Hf", 0.8266, 0.844, 0.662], ["Mg", 0.4927, 0.3312, 0.935], ["Mg", 0.1631, 0.0017, 0.6566], ["O", 0.0842, 0.664, 0.7978], ["O", 0.9818, 0.4638, 0.7463], ["O", 0.8557, 0.5047, 0.6849], ["Hf", 0.689, 0.1959, 0.9347]]}, "structure_after_r2scan": {"lattice_angstrom": [[9.228, 5.328, 0.0], [-9.228, 5.328, 0.0], [0.0, 0.0, 45.835]], "sites_fractional": [["Si", 0.9996, 0.5001, 0.5987], ["Si", 0.1655, 0.8322, 0.5969], ["Si", 0.998, 1.0, 0.5971], ["Si", 0.1662, 0.3334, 0.5981], ["Si", 0.3348, 0.6652, 0.5985], ["Si", 0.3329, 0.1642, 0.5966], ["Si", 0.4995, 0.5007, 0.5989], ["Si", 0.6652, 0.8327, 0.598], ["Si", 0.4996, 0.0003, 0.5972], ["Si", 0.6665, 0.3328, 0.5983], ["Si", 0.8309, 0.6654, 0.5981], ["Si", 0.836, 0.1675, 0.599], ["C", 0.1674, 0.6659, 0.5846], ["C", 0.3325, 0.9987, 0.5834], ["C", 0.1661, 0.1655, 0.5841], ["C", 0.3339, 0.4994, 0.5845], ["C", 0.5002, 0.8337, 0.5844], ["C", 0.5002, 0.3338, 0.5849], ["C", 0.6655, 0.6659, 0.5846], ["C", 0.8318, 0.9995, 0.5844], ["C", 0.6678, 0.1672, 0.5849], ["C", 0.8318, 0.4997, 0.5847], ["C", 0.9979, 0.8321, 0.5843], ["C", 0.0005, 0.3343, 0.5844], ["Si", 0.1669, 0.6661, 0.5433], ["Si", 0.333, 0.9995, 0.5426], ["Si", 0.1664, 0.1663, 0.543], ["Si", 0.3334, 0.5, 0.5433], ["Si", 0.5001, 0.8334, 0.5431], ["Si", 0.5002, 0.3338, 0.5432], ["Si", 0.6662, 0.6662, 0.5432], ["Si", 0.8328, 0.0, 0.5432], ["Si", 0.6672, 0.1669, 0.5433], ["Si", 0.8328, 0.4997, 0.5433], ["Si", 0.9993, 0.8329, 0.543], ["Si", 0.0002, 0.3337, 0.5434], ["C", 0.1667, 0.5, 0.5293], ["C", 0.3333, 0.8333, 0.5293], ["C", 0.1667, 1.0, 0.5293], ["C", 0.3333, 0.3333, 0.5293], ["C", 0.5, 0.6667, 0.5293], ["C", 0.5, 0.1667, 0.5293], ["C", 0.6667, 0.5, 0.5293], ["C", 0.8333, 0.8333, 0.5293], ["C", 0.6667, 1.0, 0.5293], ["C", 0.8333, 0.3333, 0.5293], ["C", 0.0, 0.6667, 0.5293], ["C", 0.0, 0.1667, 0.5293], ["Si", 0.1667, 0.5, 0.488], ["Si", 0.3333, 0.8333, 0.488], ["Si", 0.1667, 1.0, 0.488], ["Si", 0.3333, 0.3333, 0.488], ["Si", 0.5, 0.6667, 0.488], ["Si", 0.5, 0.1667, 0.488], ["Si", 0.6667, 0.5, 0.488], ["Si", 0.8333, 0.8333, 0.488], ["Si", 0.6667, 1.0, 0.488], ["Si", 0.8333, 0.3333, 0.488], ["Si", 0.0, 0.6667, 0.488], ["Si", 0.0, 0.1667, 0.488], ["C", 0.1667, 0.6667, 0.4743], ["C", 0.3333, 0.0, 0.4743], ["C", 0.1667, 0.1667, 0.4743], ["C", 0.3333, 0.5, 0.4743], ["C", 0.5, 0.8333, 0.4743], ["C", 0.5, 0.3333, 0.4743], ["C", 0.6667, 0.6667, 0.4743], ["C", 0.8333, 0.0, 0.4743], ["C", 0.6667, 0.1667, 0.4743], ["C", 0.8333, 0.5, 0.4743], ["C", 0.0, 0.8333, 0.4743], ["C", 0.0, 0.3333, 0.4743], ["Si", 0.1667, 0.6667, 0.4331], ["Si", 0.3333, 0.0, 0.4331], ["Si", 0.1667, 0.1667, 0.4331], ["Si", 0.3333, 0.5, 0.4331], ["Si", 0.5, 0.8333, 0.4331], ["Si", 0.5, 0.3333, 0.4331], ["Si", 0.6667, 0.6667, 0.4331], ["Si", 0.8333, 0.0, 0.4331], ["Si", 0.6667, 0.1667, 0.4331], ["Si", 0.8333, 0.5, 0.4331], ["Si", 0.0, 0.8333, 0.4331], ["Si", 0.0, 0.3333, 0.4331], ["C", 1.0, 0.5, 0.4195], ["C", 0.1667, 0.8333, 0.4195], ["C", 0.0, 0.0, 0.4195], ["C", 0.1667, 0.3333, 0.4195], ["C", 0.3333, 0.6667, 0.4195], ["C", 0.3333, 0.1667, 0.4195], ["C", 0.5, 0.5, 0.4195], ["C", 0.6667, 0.8333, 0.4195], ["C", 0.5, 1.0, 0.4195], ["C", 0.6667, 0.3333, 0.4195], ["C", 0.8333, 0.6667, 0.4195], ["C", 0.8333, 0.1667, 0.4195], ["Si", 1.0, 0.5, 0.3782], ["Si", 0.1667, 0.8333, 0.3782], ["Si", 0.0, 0.0, 0.3782], ["Si", 0.1667, 0.3333, 0.3782], ["Si", 0.3333, 0.6667, 0.3782], ["Si", 0.3333, 0.1667, 0.3782], ["Si", 0.5, 0.5, 0.3782], ["Si", 0.6667, 0.8333, 0.3782], ["Si", 0.5, 1.0, 0.3782], ["Si", 0.6667, 0.3333, 0.3782], ["Si", 0.8333, 0.6667, 0.3782], ["Si", 0.8333, 0.1667, 0.3782], ["C", 0.1667, 0.6667, 0.3644], ["C", 0.3333, 0.0, 0.3644], ["C", 0.1667, 0.1667, 0.3644], ["C", 0.3333, 0.5, 0.3644], ["C", 0.5, 0.8333, 0.3644], ["C", 0.5, 0.3333, 0.3644], ["C", 0.6667, 0.6667, 0.3644], ["C", 0.8333, 0.0, 0.3644], ["C", 0.6667, 0.1667, 0.3644], ["C", 0.8333, 0.5, 0.3644], ["C", 0.0, 0.8333, 0.3644], ["C", 0.0, 0.3333, 0.3644], ["H", 0.1667, 0.6667, 0.341], ["H", 0.3333, 0.0, 0.341], ["H", 0.1667, 0.1667, 0.341], ["H", 0.3333, 0.5, 0.341], ["H", 0.5, 0.8333, 0.341], ["H", 0.5, 0.3333, 0.341], ["H", 0.6667, 0.6667, 0.341], ["H", 0.8333, 0.0, 0.341], ["H", 0.6667, 0.1667, 0.341], ["H", 0.8333, 0.5, 0.341], ["H", 0.0, 0.8333, 0.341], ["H", 0.0, 0.3333, 0.341], ["Si", 0.9993, 0.5004, 0.998], ["Si", 0.1679, 0.8332, 0.0005], ["Si", 0.0025, 0.0019, 0.9999], ["Si", 0.1658, 0.3315, 0.9993], ["Si", 0.3314, 0.6644, 0.0009], ["Si", 0.332, 0.1678, 0.0001], ["Si", 0.5025, 0.5007, 0.9994], ["Si", 0.6677, 0.8323, 0.0007], ["Si", 0.5005, 0.0014, 0.002], ["Si", 0.6658, 0.3333, 0.9994], ["Si", 0.8322, 0.6662, 0.9994], ["Si", 0.8327, 0.1667, 0.0001], ["C", 0.1664, 0.6658, 0.0138], ["C", 0.3337, 0.0017, 0.0139], ["C", 0.1668, 0.167, 0.014], ["C", 0.3341, 0.4987, 0.0132], ["C", 0.5005, 0.833, 0.0137], ["C", 0.4999, 0.3339, 0.0131], ["C", 0.6668, 0.6664, 0.0136], ["C", 0.8336, 0.9997, 0.0134], ["C", 0.6672, 0.1681, 0.0139], ["C", 0.8321, 0.4998, 0.0129], ["C", 0.9996, 0.833, 0.0131], ["C", 1.0, 0.3335, 0.0127], ["Si", 0.1662, 0.666, 0.0548], ["Si", 0.3331, 0.0004, 0.0551], ["Si", 0.1666, 0.1667, 0.0549], ["Si", 0.3333, 0.4993, 0.0547], ["Si", 0.5, 0.8331, 0.0551], ["Si", 0.4999, 0.3336, 0.0547], ["Si", 0.6667, 0.6663, 0.0549], ["Si", 0.8335, 1.0, 0.0548], ["Si", 0.667, 0.1674, 0.0551], ["Si", 0.8331, 0.4999, 0.0544], ["Si", 0.9996, 0.833, 0.0546], ["Si", 0.0001, 0.3336, 0.0543], ["C", 0.1667, 0.5, 0.0685], ["C", 0.3333, 0.8333, 0.0685], ["C", 0.1667, 1.0, 0.0685], ["C", 0.3333, 0.3333, 0.0685], ["C", 0.5, 0.6667, 0.0685], ["C", 0.5, 0.1667, 0.0685], ["C", 0.6667, 0.5, 0.0685], ["C", 0.8333, 0.8333, 0.0685], ["C", 0.6667, 1.0, 0.0685], ["C", 0.8333, 0.3333, 0.0685], ["C", 0.0, 0.6667, 0.0685], ["C", 0.0, 0.1667, 0.0685], ["Si", 0.1667, 0.5, 0.1099], ["Si", 0.3333, 0.8333, 0.1099], ["Si", 0.1667, 1.0, 0.1099], ["Si", 0.3333, 0.3333, 0.1099], ["Si", 0.5, 0.6667, 0.1099], ["Si", 0.5, 0.1667, 0.1099], ["Si", 0.6667, 0.5, 0.1099], ["Si", 0.8333, 0.8333, 0.1099], ["Si", 0.6667, 1.0, 0.1099], ["Si", 0.8333, 0.3333, 0.1099], ["Si", 0.0, 0.6667, 0.1099], ["Si", 0.0, 0.1667, 0.1099], ["C", 0.1667, 0.6667, 0.1236], ["C", 0.3333, 0.0, 0.1236], ["C", 0.1667, 0.1667, 0.1236], ["C", 0.3333, 0.5, 0.1236], ["C", 0.5, 0.8333, 0.1236], ["C", 0.5, 0.3333, 0.1236], ["C", 0.6667, 0.6667, 0.1236], ["C", 0.8333, 0.0, 0.1236], ["C", 0.6667, 0.1667, 0.1236], ["C", 0.8333, 0.5, 0.1236], ["C", 0.0, 0.8333, 0.1236], ["C", 0.0, 0.3333, 0.1236], ["Si", 0.1667, 0.6667, 0.1648], ["Si", 0.3333, 0.0, 0.1648], ["Si", 0.1667, 0.1667, 0.1648], ["Si", 0.3333, 0.5, 0.1648], ["Si", 0.5, 0.8333, 0.1648], ["Si", 0.5, 0.3333, 0.1648], ["Si", 0.6667, 0.6667, 0.1648], ["Si", 0.8333, 0.0, 0.1648], ["Si", 0.6667, 0.1667, 0.1648], ["Si", 0.8333, 0.5, 0.1648], ["Si", 0.0, 0.8333, 0.1648], ["Si", 0.0, 0.3333, 0.1648], ["C", 1.0, 0.5, 0.1784], ["C", 0.1667, 0.8333, 0.1784], ["C", 0.0, 0.0, 0.1784], ["C", 0.1667, 0.3333, 0.1784], ["C", 0.3333, 0.6667, 0.1784], ["C", 0.3333, 0.1667, 0.1784], ["C", 0.5, 0.5, 0.1784], ["C", 0.6667, 0.8333, 0.1784], ["C", 0.5, 1.0, 0.1784], ["C", 0.6667, 0.3333, 0.1784], ["C", 0.8333, 0.6667, 0.1784], ["C", 0.8333, 0.1667, 0.1784], ["Si", 1.0, 0.5, 0.2197], ["Si", 0.1667, 0.8333, 0.2197], ["Si", 0.0, 0.0, 0.2197], ["Si", 0.1667, 0.3333, 0.2197], ["Si", 0.3333, 0.6667, 0.2197], ["Si", 0.3333, 0.1667, 0.2197], ["Si", 0.5, 0.5, 0.2197], ["Si", 0.6667, 0.8333, 0.2197], ["Si", 0.5, 1.0, 0.2197], ["Si", 0.6667, 0.3333, 0.2197], ["Si", 0.8333, 0.6667, 0.2197], ["Si", 0.8333, 0.1667, 0.2197], ["C", 0.1667, 0.6667, 0.2335], ["C", 0.3333, 0.0, 0.2335], ["C", 0.1667, 0.1667, 0.2335], ["C", 0.3333, 0.5, 0.2335], ["C", 0.5, 0.8333, 0.2335], ["C", 0.5, 0.3333, 0.2335], ["C", 0.6667, 0.6667, 0.2335], ["C", 0.8333, 0.0, 0.2335], ["C", 0.6667, 0.1667, 0.2335], ["C", 0.8333, 0.5, 0.2335], ["C", 0.0, 0.8333, 0.2335], ["C", 0.0, 0.3333, 0.2335], ["H", 0.1667, 0.6667, 0.2568], ["H", 0.3333, 0.0, 0.2568], ["H", 0.1667, 0.1667, 0.2568], ["H", 0.3333, 0.5, 0.2568], ["H", 0.5, 0.8333, 0.2568], ["H", 0.5, 0.3333, 0.2568], ["H", 0.6667, 0.6667, 0.2568], ["H", 0.8333, 0.0, 0.2568], ["H", 0.6667, 0.1667, 0.2568], ["H", 0.8333, 0.5, 0.2568], ["H", 0.0, 0.8333, 0.2568], ["H", 0.0, 0.3333, 0.2568], ["Hf", 0.5722, 0.9315, 0.8311], ["Mg", 0.7946, 0.2983, 0.7566], ["O", 0.9025, 0.9393, 0.8521], ["O", 0.1596, 0.8628, 0.7369], ["O", 0.4995, 0.5007, 0.6354], ["O", 0.0065, 0.016, 0.9642], ["O", 0.492, 0.1465, 0.9181], ["O", 0.4879, 0.0028, 0.633], ["O", 0.3434, 0.664, 0.9648], ["O", 0.5927, 0.8072, 0.7381], ["O", 0.6542, 0.3213, 0.9634], ["Mg", 0.3236, 0.9979, 0.9436], ["O", 0.7157, 0.9278, 0.8011], ["Mg", 0.8084, 0.9929, 0.8849], ["O", 0.6662, 0.1668, 0.6861], ["O", 0.667, 0.8286, 0.9639], ["Mg", 0.729, 0.7533, 0.8297], ["O", 0.8473, 0.1736, 0.6343], ["O", 0.4834, 0.3187, 0.6817], ["O", 0.9846, 0.121, 0.9096], ["O", 0.4058, 0.2524, 0.7854], ["O", 0.9078, 0.8604, 0.7475], ["Hf", 0.3119, 0.8455, 0.7137], ["O", 0.4791, 0.8414, 0.6878], ["O", 0.3276, 0.3398, 0.9163], ["Mg", 0.5657, 0.9357, 0.7663], ["O", 0.4899, 0.6698, 0.9161], ["Hf", 0.6853, 0.6601, 0.9309], ["Mg", 0.3318, 0.0664, 0.7613], ["O", 0.6696, 0.9986, 0.9171], ["Mg", 0.8641, 0.0003, 0.7678], ["Mg", 0.8403, 0.3281, 0.6568], ["Mg", 0.4307, 0.7467, 0.8817], ["O", 0.8287, 0.6679, 0.6349], ["O", 0.47, 0.0072, 0.7385], ["Mg", 0.215, 0.2466, 0.7762], ["O", 0.7602, 0.1003, 0.7491], ["O", 0.0284, 0.1152, 0.7972], ["Hf", 0.6638, 0.003, 0.7071], ["Mg", 0.0095, 0.8795, 0.8888], ["O", 0.358, 0.4849, 0.7024], ["O", 0.4987, 0.9989, 0.9655], ["O", 0.2749, 0.4557, 0.77], ["O", 0.8087, 0.8384, 0.9105], ["O", 0.1769, 0.9348, 0.854], ["O", 0.825, 0.9859, 0.6903], ["Hf", 0.0271, 0.7876, 0.772], ["O", 0.3254, 0.9892, 0.6813], ["O", 0.9929, 0.9972, 0.6335], ["O", 0.3487, 0.6726, 0.634], ["O", 0.7907, 0.4545, 0.8527], ["Mg", 0.7146, 0.2529, 0.8643], ["O", 0.1709, 0.3264, 0.6333], ["Hf", 0.3545, 0.0185, 0.8814], ["O", 0.1642, 0.8343, 0.6329], ["Mg", 0.7239, 0.7266, 0.7269], ["Mg", 0.0023, 0.6735, 0.6572], ["O", 0.3365, 0.1606, 0.6329], ["O", 0.2768, 0.6728, 0.7394], ["Mg", 0.6651, 0.4974, 0.6638], ["Mg", 0.0135, 0.6794, 0.9448], ["O", 0.6721, 0.6727, 0.6851], ["O", 0.7485, 0.1029, 0.85], ["O", 0.9732, 0.6966, 0.9052], ["Mg", 0.4942, 0.6674, 0.6607], ["O", 0.389, 0.8723, 0.8556], ["Mg", 0.3378, 0.4945, 0.942], ["O", 0.1734, 0.8374, 0.9651], ["O", 0.1703, 0.6892, 0.6843], ["O", 0.8003, 0.3148, 0.9031], ["O", 0.7437, 0.4064, 0.7851], ["O", 0.1666, 0.1578, 0.6811], ["O", 0.998, 0.5104, 0.9633], ["O", 0.4382, 0.9079, 0.7987], ["O", 0.999, 0.8451, 0.6811], ["O", 0.5802, 0.7783, 0.8532], ["Mg", 0.8411, 0.5096, 0.8935], ["O", 0.6632, 0.3285, 0.6353], ["Hf", 0.4925, 0.8345, 0.9401], ["Mg", 0.3175, 0.2809, 0.7088], ["O", 0.8179, 0.1552, 0.9643], ["Hf", 0.502, 0.1582, 0.6628], ["Hf", 0.1571, 0.1681, 0.9323], ["O", 0.1762, 0.33, 0.9636], ["Mg", 0.8867, 0.0789, 0.8262], ["O", 0.6657, 0.8226, 0.6341], ["Hf", 0.4114, 0.5883, 0.7385], ["Mg", 0.8403, 0.0008, 0.942], ["Mg", 0.1493, 0.5485, 0.7709], ["Hf", 0.5766, 0.4391, 0.787], ["O", 0.5051, 0.1954, 0.8603], ["O", 0.9876, 0.3252, 0.6857], ["O", 0.5835, 0.5552, 0.7522], ["Mg", 0.5841, 0.4161, 0.8612], ["O", 0.5132, 0.5057, 0.9628], ["Mg", 0.0581, 0.9632, 0.8246], ["O", 0.8897, 0.747, 0.807], ["Mg", 0.2533, 0.8512, 0.8206], ["Mg", 0.0783, 0.9869, 0.7147], ["Mg", 0.8776, 0.5521, 0.8166], ["Hf", 0.0261, 0.4999, 0.7035], ["Mg", 0.3287, 0.3248, 0.6535], ["O", 0.5971, 0.5315, 0.8255], ["O", 0.6441, 0.4928, 0.9049], ["Mg", 0.3283, 0.8228, 0.6529], ["O", 0.3642, 0.8562, 0.9112], ["O", 0.8278, 0.6687, 0.963], ["Mg", 0.015, 0.1908, 0.6603], ["O", 0.1802, 0.9497, 0.7928], ["O", 0.9878, 0.504, 0.6339], ["O", 0.3283, 0.1668, 0.9639], ["O", 0.2212, 0.1483, 0.7406], ["O", 0.2013, 0.0195, 0.9107], ["Hf", 0.8283, 0.8409, 0.6616], ["Mg", 0.4923, 0.326, 0.9355], ["Mg", 0.1646, 0.9998, 0.6563], ["O", 0.0832, 0.6536, 0.7973], ["O", 0.9788, 0.4548, 0.7459], ["O", 0.86, 0.5026, 0.6853], ["Hf", 0.6899, 0.1917, 0.9348]]}, "definitions": "The barrier for holes is the channel's valence edge less the insulator's, and that for electrons is the insulator's conduction edge less the channel's. By our own rule, the glass's valence edge passes over one filled level for every 20 anions, which in oxides usually puts it 0.2 to 0.7 eV under the highest, and with nitrogen can put it further. Its conduction edge passes over up to as many empty levels that are spread over fewer than ten atoms.", "run_times": ["r²SCAN and HSE06 on the channel's crystal (8 atoms): 8 s on 16 vCPUs (Intel Xeon).", "melt, quench and vibrations of the glass with PET-MAD, 6 runs (115 atoms): 2,476 to 5,601 s each on 4 vCPUs (AMD EPYC).", "r²SCAN relaxation of the glass in the DFT code, 6 runs (115 atoms): 113 to 581 s each on 16 vCPUs (AMD EPYC, Intel Xeon).", "levels of the glass in the DFT code, once with HSE06 and twice with dielectric-dependent PBE0, 6 runs (115 atoms): 352 to 670 s each on 16 vCPUs (AMD EPYC, Intel Xeon).", "melt and quench of the insulator on the channel with PET-MAD, 10 runs (288 atoms): 747 to 1,734 s each on 16 vCPUs (AMD EPYC, Intel Xeon).", "r²SCAN relaxation of the stack in the DFT code, 10 runs (384 atoms): 267 to 905 s each on 16 vCPUs (Intel Xeon)."]}